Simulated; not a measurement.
{"formula": "Y5ZnIn4", "space_group": "P4/mmm", "property": "relaxed structure and formation energy", "method": {"name": "r²SCAN", "program": "dft", "known_error": "On alloys and other crystals with few anions or none in our tests, it missed measured formation enthalpies by 0.05 eV per atom and volumes by 1.5% on average. Its competing phases and elements may have used any of our builds. Put on one zero, their energies agreed within 0.13 meV per atom in nine of ten, but about one magnetic run in fifty ended in another state."}, "notes": ["A learned potential took the relaxation's first steps, and DFT finished it. No distortion of lower symmetry was looked for, except any that an order of spins or orbitals brings, so the crystal may be unstable against one.", "The hull is built from a list of measured and predicted phases of these elements, in the same method. Most of those were relaxed by a learned potential and then loosely by DFT, which in a few left the potential's cell as it was.", "In our tests the cohesive energies of 22 transition metals missed by 0.4 eV per atom on average, and a compound carries its elements' errors in proportion.", "The states at the Fermi level are averaged over about 0.1 eV.", "A label such as Y1 counts that element's sites, in the structure's order.", "The formation energy is relative to hcp Y (ferromagnetic in r²SCAN, unlike the real metal; the moments lower that metal by about 40 meV per Y atom), hcp Zn and tetragonal In.", "Our list of phases has no other structure of this formula, so none was compared."], "caution": "Some of these results are doubtful; see the notes after them.", "structure": {"cell": {"a": 3.595, "c": 19.86}, "sites": [["Y", "1a", 0, 0, 0], ["Y", "2g", 0, 0, 0.208], ["Y", "2g", 0, 0, 0.413], ["Zn", "1d", 0.5, 0.5, 0.5], ["In", "2h", 0.5, 0.5, 0.1044], ["In", "2h", 0.5, 0.5, 0.3121]], "relaxed_in": "r²SCAN", "before_relaxation": {"source": "a calculated one from the Alexandria database", "space_group": "P4/mmm", "cell": {"a": 3.621, "c": 19.779}, "sites": [["Y", "1a", 0, 0, 0], ["Y", "2g", 0, 0, 0.2072], ["Y", "2g", 0, 0, 0.4126], ["Zn", "1d", 0.5, 0.5, 0.5], ["In", "2h", 0.5, 0.5, 0.1038], ["In", "2h", 0.5, 0.5, 0.3107]]}}, "values": {"formation_energy_eV_per_atom": -0.574, "energy_above_hull_meV_per_atom": 24, "cohesive_energy_eV_per_atom": 3.74, "band_gap_eV": 0.0, "states_at_fermi_level_per_eV_per_atom": 0.41, "unenhanced_sommerfeld_coefficient_mJ_per_K2_per_mol_of_atoms": 0.97, "density_g_per_cm3": 6.27, "volume_Å3_per_atom": 25.67, "magnetic_order": "antiferromagnetic", "kind_of_order_is_decided_in_this_method": false, "net_moment_μB_per_formula_unit": 0.0, "dimensions_of_bonding": 3, "is_polar": false, "nearest_neighbours_Å": {"Y–Zn": 3.07, "Y–In": 3.24}, "neighbours": {"Y1": "8 In at 3.28 Å and 4 Y at 3.59 Å", "Y2": "8 In (4 at 3.27 and 4 at 3.28 Å) and 4 Y at 3.59 Å", "Y3": "4 Zn at 3.07 Å, 4 In at 3.24 Å and 5 Y (1 at 3.46 and 4 at 3.59 Å)", "Zn": "8 Y at 3.07 Å [cube]", "In1": "8 Y (4 at 3.27 and 4 at 3.28 Å) and 4 In at 3.59 Å", "In2": "8 Y (4 at 3.24 and 4 at 3.28 Å) and 4 In at 3.59 Å"}, "shortest_distances_of_other_pairs_Å": {"Zn–Zn": 3.59, "Zn–In": 3.73}, "lowest_mixture_of_other_formulas": [{"formula": "Y3In2", "space_group": "I4/mcm", "share_of_atoms": 0.5, "formation_energy_eV_per_atom": -0.592, "structure_is_by_analogy": true}, {"formula": "YZnIn", "space_group": "P6_3mc", "share_of_atoms": 0.3, "formation_energy_eV_per_atom": -0.593, "structure_is_by_analogy": true}, {"formula": "YIn", "space_group": "Cmcm", "share_of_atoms": 0.2, "formation_energy_eV_per_atom": -0.621, "structure_is_by_analogy": true}], "energy_above_that_mixture_meV_per_atom": 24}, "notes_on_the_results": {"notes": ["The YIn in the mixture lies 17 meV per atom below a measured form, which is in space group Pm-3m (COD 1539397).", "The relaxed crystal is itself among the listed phases, one from Alexandria.", "The magnetic order is undecided, since the lowest states are too close to rank with confidence. DFT often gives a metal weak moments that the real one lacks, so this one's may not be real."]}, "run_times": {"relaxation_and_ground_state": ["The learned potential PET-MAD, first guess at the structure, which DFT may not use (10 atoms): 15 s on 4 vCPUs (AMD EPYC).", "r²SCAN single point, 8 runs (10 atoms): from 10 s (128 k-points, light settings) to 58 s (50 k-points, spin-polarised) on 4 vCPUs (AMD EPYC), summing to 3.0 min.", "r²SCAN single point, 8 runs (spin-polarised): from 11 s (20 atoms, 81 k-points, light settings) to 37 s (20 atoms, 98 k-points, light settings) on 16 vCPUs (AMD EPYC), summing to 2.9 min.", "r²SCAN relaxation, 2 runs (10 atoms): 16 s (392 k-points, 5 steps) and 35 s (144 k-points, spin-polarised, 7 steps) on 16 vCPUs (AMD EPYC).", "r²SCAN single point with band energies (20 atoms, 196 k-points, bands at 74 k-points, spin-polarised): 42 s on 16 vCPUs (AMD EPYC).", "Together these used 84 vCPU-minutes."]}}